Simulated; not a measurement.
{"formula": "Ba4SrO5", "space_group": "I4/m", "property": "point defect", "of": {"defect": "interstitial H"}, "method": {"name": "HSE06 supercell at one k-point, with the atoms held where r²SCAN left them after a search in PBEsol, and corrected for its size", "program": "VASP 6.6.1, with our DFT code for the band gap and the permittivities, and pydefect 0.10.1 for the correction", "known_error": "Hydrogen's levels were 0.09 eV from measured ones on average in eight semiconductors, though in wide gaps it came out deep where a shallow state is also seen."}, "notes": ["Charges from +1 to −1 were calculated, in a supercell of 50 atoms whose images lie 10.2 Å apart. There, at one mean-value k-point, away from Γ, VASP relaxed twelve defect structures with PBEsol, and then, with r²SCAN, the best at each charge that the defect held. A relaxation stops, often at its first step in the second functional, once it is predicted to gain under 4 meV more in the first or 8 meV in the second, and that gain is counted. One that runs out of steps may have up to 50 meV left. The size correction (after Kumagai and Oba) uses a static permittivity of 44 to 67 by axis.", "Only its likeliest places were calculated, so a lower one may have been missed. Only the nearest neighbours are listed, so longer bonds may be left out.", "The remaining notes are on the crystal's structure and ground state.", "The gap in r²SCAN is typically 20 to 30% too narrow, by our tests."], "caution": "Some of these results are doubtful; see the notes after them.", "values": {"host_band_gap_eV": 3.49, "stable_charges": [1, -1], "transition_levels": [{"charges": "+1/-1", "above_valence_band_eV": 2.79, "below_conduction_band_eV": 0.7}]}, "structure": {"cell": {"a": 8.648, "c": 5.472}, "sites": [["Ba", "8h", 0.2024, 0.3985, 0], ["Sr", "2a", 0, 0, 0], ["O", "2b", 0, 0, 0.5], ["O", "8h", 0.0953, 0.7137, 0]], "relaxed_in": "r²SCAN", "starting_structure": "a calculated one from the Alexandria database"}, "ground_state": {"method": "r²SCAN", "program": "our DFT code", "energy_above_hull_meV_per_atom": 15, "magnetic_order": "none"}, "notes_on_the_results": {"notes": ["VASP then ran HSE06 on three of the defect's structures and on the perfect cell, with the atoms held. Those are the states that were stable in r²SCAN or might become so, and the hybrid hasn't tested any other charge. The valence-band top is the perfect cell's highest level, moved by r²SCAN's step from its k-point to the true top, and the gap of 3.5 eV is HSE06's by our DFT code.", "As the Fermi level rises through the gap, the defect's charge goes from +1 to −1. (+1/−1) lies 2.79 eV above the valence-band top and 0.70 eV below the conduction-band bottom. It takes more than one electron at once (negative U), and there the charge 0 lies 0.70 eV higher by a hydrogen-like estimate.", "Counting from the valence-band top, the study from r²SCAN's energies, in the same gap, has (+1/−1) at 2.71 eV.", "At a charge of +1, it has 1 O at 0.96 Å. At a charge of −1, it has 4 Ba at 2.36 Å and 4 O at 2.68 Å.", "HSE06 often makes so wide a gap too narrow, by a few tenths of an eV or, in the widest, by over 2 eV, so levels may lie further from one edge or both than is given, and one just inside the true gap may be missed."]}, "run_times": {"this_property": ["Our DFT code, r²SCAN single point (10 atoms, 45 k-points): 5 s on 4 vCPUs (AMD EPYC).", "Our DFT code, HSE06 single point with band energies (10 atoms, 45 k-points, bands at 2 k-points): 31 s on 16 vCPUs (AMD EPYC).", "Our DFT code, r²SCAN single point with band energies (10 atoms, 6×6×6 k-mesh, bands at 4 k-points): 8 s on 4 vCPUs (AMD EPYC).", "Our DFT code, r²SCAN DFPT Γ-point phonons, permittivity and Born charges with their ground state (10 atoms, 96 k-points, further k-points of its own for the field's response): 28 s on 16 vCPUs (AMD EPYC).", "pydefect, finite-size charge corrections, 17 runs: 2 to 3 s each on 4 vCPUs (AMD EPYC), summing to 47 s.", "Its runs, timed or not, include those on the perfect crystal, and the semilocal search for the defect's structures."]}}